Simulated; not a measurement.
{"formula": "MgSiO3", "space_group": "C2/c", "property": "large polarons", "method": {"name": "r²SCAN, by Fröhlich's model and Feynman's solution of it, from the band masses, the Born charges and the vibrations at Γ", "program": "dft", "known_error": "In our tests on six simple semiconductors and halides, the electrons' coupling lay within 20% of the value that follows from measurements in five (listed by Devreese, arXiv:cond-mat/0004497) and was half of it in CuCl (whose measured phonon we took from memory), and holes, edges of d or f bands and compounds of Pb, Bi or Po weren't tested."}, "notes": ["Masses are in electron masses, at the polar phonons' energy from each band edge, and α is the Fröhlich coupling. The model leaves out short-range forces, which can trap a carrier whatever its α.", "Here k is in the reciprocal vectors of the cell that is given.", "The remaining notes are on the crystal's structure and ground state.", "The gap in r²SCAN is typically 20 to 30% too narrow, by our tests."], "caution": "Some of these results are doubtful; see the notes after them.", "structure": {"cell": {"a": 10.063, "b": 8.719, "c": 5.309, "beta": 112.49}, "sites": [["Mg", "4e", 0, 0.0977, 0.25], ["Mg", "4e", 0, 0.7378, 0.25], ["Si", "8f", 0.2081, 0.4097, 0.2038], ["O", "8f", 0.1183, 0.0931, 0.6648], ["O", "8f", 0.1223, 0.2521, 0.1579], ["O", "8f", 0.1513, 0.4709, 0.8826]], "relaxed_in": "r²SCAN", "starting_structure": "a calculated one from the Materials Project"}, "values": {"electron_frohlich_coupling": 1.89, "electron_polaron_binding_meV": 167, "electron_polaron_mass_m_e": 0.64, "hole_frohlich_coupling": 5.93, "hole_polaron_binding_meV": null, "hole_polaron_mass_m_e": null, "mean_longitudinal_polar_phonon_meV": 86}, "ground_state": {"method": "r²SCAN", "program": "dft", "energy_above_hull_meV_per_atom": 7, "magnetic_order": "none"}, "notes_on_the_results": {"notes": ["ε∞ is 2.68 and ε₀ is 6.51, and 1/ε∞ − 1/ε₀, as a mean over directions, is 0.220. The longitudinal polar modes that screen most lie between 47 and 141 meV.", "Electrons, at Γ: the conductivity mass is 0.45, and α uses ⟨√m⟩² = 0.45. Summed over the polar modes, α is 1.89, and with a mean phonon of 86 meV the length √(ħ/2mω) is 10.0 Å. The polaron is bound by 167 meV, and its mass is 0.64.", "Holes, at the zone-boundary point k = (1, 0, 0): the conductivity mass is 3.8, and α uses ⟨√m⟩² = 4.3. Summed over the polar modes, α is 5.93, and with a mean phonon of 86 meV the length √(ħ/2mω) is 3.2 Å. The polaron is bound by 567 meV, and its mass is 51. With the band's anisotropy, the coupling is taken to add to the polaron's mass as α = 6.91 would in a round band. By direction and band, the masses run from about 1.9 to 7.8 or more, so one mass stands for them only roughly. The polaron's binding and mass count as no value, since so strongly coupled a carrier may well trap itself and hop, which a large polaron's model doesn't describe.", "The remaining notes are on the crystal's structure and ground state.", "The crystal lies 7 meV per atom above another structure of this formula, a measured one (COD 1548551) in space group P2_1/c."]}, "run_times": {"this_property": ["r²SCAN DFPT Γ-point phonons, permittivity and Born charges with their ground state (20 atoms, 45 k-points): 2.7 min on 16 vCPUs (AMD EPYC).", "r²SCAN single point with band energies, 2 runs (20 atoms, 45 k-points, bands at 105 k-points): 5 s each on 16 vCPUs (AMD EPYC).", "Together these used 46 vCPU-minutes."]}}